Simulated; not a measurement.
{"formula": "BiV3O9", "space_group": "C222_1", "property": "surface energy and band edges", "of": {"face": "(1 3 0)", "termination": "O, with O at 0.11 Å, VO (out of VO3) at 1.41 Å, half a plane of V at 1.64 Å, 2 O (out of VO3) at 1.85 Å, BiO at 2.07 Å, O at 2.47 Å, V at 2.57 Å, 2 O at 2.73 Å and O at 3.60 Å beneath it as cut"}, "method": {"name": "r²SCAN on a slab", "program": "dft"}, "notes": ["The cut isn't flat, but goes round some atoms.", "The cut breaks 5.4 Bi–O (2.53 Å) bonds per nm², besides 3.6 Bi–O (2.83 Å) contacts, for the two new faces together.", "The slab is bare and stoichiometric. A learned potential (PET-OMat) chose its cut and starting positions, from which r²SCAN relaxed it, with its middle held.", "The values leave out spin–orbit coupling.", "The remaining notes are on the crystal's structure and ground state.", "With spin–orbit coupling a gap in r²SCAN is usually too narrow, so it needn't be nearer the real one than the gap without."], "caution": "Some of these results are doubtful; see the notes after them.", "values": {"surface_energy_J_per_m2": null, "ionisation_energy_eV": null, "electron_affinity_eV": null}, "structure": {"cell": {"a": 8.997, "b": 11.779, "c": 7.521}, "sites": [["Bi", "4a", 0.1235, 0, 0], ["V", "4a", 0.7429, 0, 0], ["V", "8c", 0.0279, 0.3239, 0.468], ["O", "4b", 0, 0.3719, 0.25], ["O", "8c", 0.0147, 0.186, 0.4767], ["O", "8c", 0.1265, 0.3884, 0.9262], ["O", "8c", 0.1513, 0.0259, 0.6783], ["O", "8c", 0.1939, 0.3729, 0.5366]], "relaxed_in": "r²SCAN", "starting_structure": "a calculated one from the Alexandria database", "slab": {"atoms": 130, "thickness_A": 18.0, "surface_cell": {"a": 7.52, "b": 14.72, "gamma": 90.0}}}, "ground_state": {"method": "r²SCAN", "program": "dft", "energy_above_hull_meV_per_atom": 45, "magnetic_order": "none"}, "notes_on_the_results": {"notes": ["More than 3.5 Å below the face, neighbouring atoms move 0.7 Å against each other as the slab relaxes, so it may no longer be a piece of this crystal. So its figures are unreliable, and none is given as a value.", "The remaining notes are on the crystal's structure and ground state.", "Without spin–orbit coupling, a wide gap in r²SCAN of an oxide of Bi is typically within about 10% of the measured edge of absorption."], "on_the_method": {"known_error": "None applies, since it gives no value."}}, "run_times": {"this_property": ["The learned potential PET-OMat, first guess at the structure, which DFT may not use (26 atoms): 9 s on 4 vCPUs (Intel Xeon).", "The learned potential PET-OMat, screening and relaxations of candidate slabs, 3 runs (at most 128 atoms): from 2.8 min (1 face) to 15 min (12 faces) on 16 vCPUs (Intel Xeon), summing to 21 min.", "r²SCAN relaxation in a fixed cell, 5 runs (cell with vacuum): from 27 s (52 atoms, 6 k-points, 8 steps) to 2.9 min (130 atoms, 6 k-points, 11 steps) on 16 vCPUs, summing to 6.4 min.", "r²SCAN relaxation in a fixed cell (78 atoms, 6 k-points, cell with vacuum, 8 steps): 7 s on one H100 GPU.", "r²SCAN single point, 5 runs (cell with vacuum): from 18 s (78 atoms, 9 k-points) to 90 s (130 atoms, 6 k-points) on 16 vCPUs, summing to 3.8 min.", "r²SCAN single point, 4 runs: from 22 s (52 atoms, 4 k-points, cell with vacuum) to 34 s (26 atoms, 45 k-points) on 4 vCPUs, summing to 2.0 min.", "r²SCAN single point (78 atoms, 6 k-points, cell with vacuum): 4 s on one H100 GPU.", "r²SCAN single point with band energies, 3 runs (cell with vacuum): from 57 s (78 atoms, 9 k-points, bands at 16 k-points) to 2.6 min (130 atoms, 6 k-points, bands at 14 k-points) on 16 vCPUs, summing to 4.5 min.", "r²SCAN single point with band energies (26 atoms, 3×3×3 k-mesh, bands at 1 k-point): 14 s on 4 vCPUs (AMD EPYC).", "HSE06 single point with band energies (26 atoms, 3×3×3 k-mesh, bands at 4 k-points): 59 s on 16 vCPUs (AMD EPYC).", "HSE06 single point (52 atoms, 4 k-points, cell with vacuum): 42 s on 16 vCPUs (AMD EPYC).", "Together these used 10 vCPU-hours and 11 s of an H100.", "These runs were for 3 cuts of its faces together."]}}